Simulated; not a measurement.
{"formula": "CaAl2SiO6", "space_group": "Cc", "property": "piezoelectric response", "method": {"name": "r²SCAN, from the Berry phases and stresses of strained cells, the Born charges and the vibrations at Γ, at 0 K", "program": "dft", "known_error": "In our tests of r²SCAN on three crystals like wurtzite, d₃₃ was 2 to 20% from the measured one, and a soft crystal's coefficients, or those whose electrons' and atoms' parts largely cancel, can be much further off."}, "notes": ["The coefficients are the independent ones of one domain, in Voigt's notation, with x along a and y in the plane of a and b. e is for a held strain, and d for a free crystal.", "The remaining notes are on the crystal's structure and ground state.", "The gap in r²SCAN is typically 20 to 30% too narrow, by our tests."], "caution": "The crystal's structure or ground state is in some doubt; see the notes after the results.", "structure": {"cell": {"a": 9.631, "b": 8.631, "c": 5.268, "beta": 105.91}, "sites": [["Ca", "4a", 0, 0.1866, 0], ["Al", "4a", 0.0081, 0.4107, 0.5208], ["Al", "4a", 0.2972, 0.402, 0.9695], ["Si", "4a", 0.2223, 0.0963, 0.5418], ["O", "4a", 0.1065, 0.4266, 0.8833], ["O", "4a", 0.1402, 0.2576, 0.4626], ["O", "4a", 0.1626, 0.0111, 0.7714], ["O", "4a", 0.3737, 0.4742, 0.7329], ["O", "4a", 0.3719, 0.2226, 0.0802], ["O", "4a", 0.3973, 0.0898, 0.634]], "relaxed_in": "r²SCAN", "starting_structure": "a calculated one from the Materials Project"}, "values": {"largest_longitudinal_e_C_per_m2": 0.39, "largest_longitudinal_d_pC_per_N": 1.7, "largest_shear_d_pC_per_N": 3.6, "size_of_hydrostatic_d_pC_per_N": 2.4, "largest_longitudinal_g_mV_m_per_N": 20.7, "largest_thickness_coupling_k2_percent": 0.8, "largest_shear_thickness_coupling_k2_percent": 1.0, "largest_clamped_film_e31f_C_per_m2": 0.33, "largest_harvesting_figure_GPa": 1.4, "e_C_per_m2": {"e11": -0.36, "e12": -0.44, "e13": -0.08, "e15": 0.13, "e24": 0.06, "e26": -0.07, "e31": 0.01, "e32": 0.12, "e33": 0.31, "e35": 0.06}, "d_pC_per_N": {"d11": -1.2, "d12": -1.6, "d13": 0.6, "d15": 2.5, "d24": 0.6, "d26": -0.9, "d31": -0.5, "d32": 0.2, "d33": 1.2, "d35": 1.0}, "elastic_constants_GPa": {"C11": 259, "C12": 91.3, "C13": 84.3, "C22": 261, "C23": 88.7, "C33": 283, "C44": 109, "C55": 74.4, "C66": 93.2, "C15": 24.3, "C25": 16.0, "C35": -3.5, "C46": 11.8}}, "ground_state": {"method": "r²SCAN", "program": "dft", "energy_above_hull_meV_per_atom": 56, "magnetic_order": "none"}, "notes_on_the_results": {"notes": ["The longitudinal e is largest in size along (x, y, z) = (−0.90, 0.36, 0.24), at +0.39 C/m². Of that, −0.01 comes from the electrons with the atoms held, and +0.40 from the atoms' shifts.", "A plate's most nearly longitudinal thickness vibration has a coupling k² of up to 0.8%, with the plate's normal along (x, y, z) = (−0.88, 0.32, 0.34). Along it, the static permittivity with the cell held is 8.9, and the stiffness against stretching is 232 GPa. A shear thickness vibration's k² is up to 1.0%, with the normal along (x, y, z) = (0.92, 0.00, 0.39). Its motion is along (x, y, z) = (−0.39, 0.00, 0.92), with an e of 0.23 C/m² in size and a stiffness at zero field of 70.4 GPa. The static permittivity along that normal is 8.6.", "In a film that its substrate holds in the plane, the transverse coefficient e₃₁,f, which is the charge on its faces for a stretch in the plane, is up to 0.33 C/m² in size, with the film's normal along (x, y, z) = (0.98, 0.00, 0.22). With that normal, e₃₁,f is −0.33 C/m² for a stretch along (x, y, z) = (0.00, 1.00, 0.00), against −0.03 for one across that. Of the −0.33, +0.03 comes from the electrons with the atoms held, and −0.36 from the atoms' shifts, to which the vibration at 1022 cm⁻¹ (62% O and 38% Si, by kinetic energy) gives −0.20. The harvesting figure e₃₁,f²/ε is up to 1.4 GPa, with the normal along (x, y, z) = (0.97, 0.00, 0.22), where the film's relative permittivity is 8.7.", "In size, the largest longitudinal d is 1.7 pC/N, along (x, y, z) = (0.43, 0.00, 0.90). The largest voltage coefficient g of a plate with electrodes on its faces, which is d over the free crystal's permittivity, both along its normal, is 20.7 mV m/N, along (x, y, z) = (0.45, 0.00, 0.89). The largest shear coefficient of any cut is 3.6 pC/N in size, with the field along (x, y, z) = (0.92, 0.00, 0.39), and the shear in a plane that contains the field. The hydrostatic coefficient, which is the polarisation that an equal pressure on all sides gives, is 2.4 pC/N in size.", "The remaining notes are on the crystal's structure and ground state.", "Another structure of this formula, one from the Materials Project in space group C2, lies 36 meV per atom below the crystal."]}, "run_times": {"this_property": ["r²SCAN DFPT Γ-point phonons, permittivity and Born charges with their ground state (20 atoms, 45 k-points, further k-points of its own for the field's response): 30 s on 16 vCPUs (AMD EPYC).", "r²SCAN single point with Berry-phase polarisation, 5 runs (20 atoms, 80 k-points): 31 to 34 s each on 4 vCPUs (AMD EPYC), summing to 2.7 min.", "r²SCAN single point with Berry-phase polarisation, 4 runs (20 atoms, 80 k-points): 16 to 23 s each on 16 vCPUs (AMD EPYC), summing to 79 s.", "Together these used 40 vCPU-minutes."]}}